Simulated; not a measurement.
{"formula": "C5H11Cl2NO2PtS", "space_group": "P1", "property": "electric field gradients and quadrupole couplings", "method": {"name": "r²SCAN+rVV10", "program": "dft", "known_error": "In our tests on 74 crystals, 83 quadrupole couplings of various elements lay typically 10% from the measured ones, and within 25% four times in five, though small ones can be far off."}, "notes": ["The gradients are for atoms at rest. Vzz is the tensor's principal value of largest size. A coupling is the size of eQVzz/h, for the isotope's tabulated quadrupole moment Q (Stone, IAEA, INDC(NDS)-0833, 2021). A site's number counts its element's sites in the structure's order.", "Spin–orbit coupling is left out, which can move the gradients at and beside Pt. In our tests it moved some heavy elements' by next to nothing, and Bi's in Bi₂Se₃ by over half.", "Our tests had no ²H, and no ¹⁴N in a molecule. Where water or a CH₃, NH₃ or NH₄ group turns, a measured coupling is an average, and can be far smaller.", "The remaining notes are on the crystal's structure and ground state.", "In a crystal of molecules, the gap in r²SCAN+rVV10 was typically 35 to 45% narrower than by G₀W₀ in our tests.", "With spin–orbit coupling a gap in r²SCAN+rVV10 is usually too narrow, so it needn't be nearer the real one than the gap without."], "caution": "Some of these results are doubtful; see the notes after them.", "values": {"sites": {"N1": {"Vzz_1e21_V_per_m2": -3.06, "asymmetry": 0.86, "isotope": "14N", "quadrupole_coupling_size_MHz": 1.51, "highest_NQR_line_MHz": 1.46}, "N2": {"Vzz_1e21_V_per_m2": -3.03, "asymmetry": 0.85, "isotope": "14N", "quadrupole_coupling_size_MHz": 1.5, "highest_NQR_line_MHz": 1.44}, "H1": {"Vzz_1e21_V_per_m2": 2.78, "asymmetry": 0.05, "isotope": "2H", "quadrupole_coupling_size_MHz": 0.192, "highest_NQR_line_MHz": 0.146}, "H2": {"Vzz_1e21_V_per_m2": 2.6, "asymmetry": 0.04, "isotope": "2H", "quadrupole_coupling_size_MHz": 0.179, "highest_NQR_line_MHz": 0.137}, "H3": {"Vzz_1e21_V_per_m2": 2.28, "asymmetry": 0.16, "isotope": "2H", "quadrupole_coupling_size_MHz": 0.158, "highest_NQR_line_MHz": 0.125}, "H4": {"Vzz_1e21_V_per_m2": 2.69, "asymmetry": 0.03, "isotope": "2H", "quadrupole_coupling_size_MHz": 0.186, "highest_NQR_line_MHz": 0.14}, "H5": {"Vzz_1e21_V_per_m2": 2.94, "asymmetry": 0.07, "isotope": "2H", "quadrupole_coupling_size_MHz": 0.203, "highest_NQR_line_MHz": 0.156}, "H6": {"Vzz_1e21_V_per_m2": 2.18, "asymmetry": 0.17, "isotope": "2H", "quadrupole_coupling_size_MHz": 0.151, "highest_NQR_line_MHz": 0.119}, "H7": {"Vzz_1e21_V_per_m2": 2.4, "asymmetry": 0.04, "isotope": "2H", "quadrupole_coupling_size_MHz": 0.166, "highest_NQR_line_MHz": 0.126}, "H8": {"Vzz_1e21_V_per_m2": 2.72, "asymmetry": 0.04, "isotope": "2H", "quadrupole_coupling_size_MHz": 0.188, "highest_NQR_line_MHz": 0.143}, "H9": {"Vzz_1e21_V_per_m2": 3.33, "asymmetry": 0.07, "isotope": "2H", "quadrupole_coupling_size_MHz": 0.23, "highest_NQR_line_MHz": 0.176}, "H10": {"Vzz_1e21_V_per_m2": 2.68, "asymmetry": 0.05, "isotope": "2H", "quadrupole_coupling_size_MHz": 0.185, "highest_NQR_line_MHz": 0.141}, "H11": {"Vzz_1e21_V_per_m2": 2.79, "asymmetry": 0.05, "isotope": "2H", "quadrupole_coupling_size_MHz": 0.193, "highest_NQR_line_MHz": 0.147}, "H12": {"Vzz_1e21_V_per_m2": 2.76, "asymmetry": 0.05, "isotope": "2H", "quadrupole_coupling_size_MHz": 0.19, "highest_NQR_line_MHz": 0.145}, "H13": {"Vzz_1e21_V_per_m2": 2.62, "asymmetry": 0.03, "isotope": "2H", "quadrupole_coupling_size_MHz": 0.181, "highest_NQR_line_MHz": 0.137}, "H14": {"Vzz_1e21_V_per_m2": 2.98, "asymmetry": 0.07, "isotope": "2H", "quadrupole_coupling_size_MHz": 0.206, "highest_NQR_line_MHz": 0.158}, "H15": {"Vzz_1e21_V_per_m2": 2.7, "asymmetry": 0.04, "isotope": "2H", "quadrupole_coupling_size_MHz": 0.187, "highest_NQR_line_MHz": 0.142}, "H16": {"Vzz_1e21_V_per_m2": 2.62, "asymmetry": 0.04, "isotope": "2H", "quadrupole_coupling_size_MHz": 0.181, "highest_NQR_line_MHz": 0.138}, "H17": {"Vzz_1e21_V_per_m2": 2.72, "asymmetry": 0.05, "isotope": "2H", "quadrupole_coupling_size_MHz": 0.188, "highest_NQR_line_MHz": 0.144}, "H18": {"Vzz_1e21_V_per_m2": 2.48, "asymmetry": 0.05, "isotope": "2H", "quadrupole_coupling_size_MHz": 0.171, "highest_NQR_line_MHz": 0.131}, "H19": {"Vzz_1e21_V_per_m2": 2.71, "asymmetry": 0.04, "isotope": "2H", "quadrupole_coupling_size_MHz": 0.187, "highest_NQR_line_MHz": 0.142}, "H20": {"Vzz_1e21_V_per_m2": 2.61, "asymmetry": 0.03, "isotope": "2H", "quadrupole_coupling_size_MHz": 0.181, "highest_NQR_line_MHz": 0.137}, "H21": {"Vzz_1e21_V_per_m2": 2.76, "asymmetry": 0.04, "isotope": "2H", "quadrupole_coupling_size_MHz": 0.19, "highest_NQR_line_MHz": 0.145}, "H22": {"Vzz_1e21_V_per_m2": 3.3, "asymmetry": 0.07, "isotope": "2H", "quadrupole_coupling_size_MHz": 0.228, "highest_NQR_line_MHz": 0.175}, "Pt1": {"Vzz_1e21_V_per_m2": null}, "Pt2": {"Vzz_1e21_V_per_m2": null}, "C1": {"Vzz_1e21_V_per_m2": 2.85, "asymmetry": 0.03}, "C2": {"Vzz_1e21_V_per_m2": 4.0, "asymmetry": 0.72}, "C3": {"Vzz_1e21_V_per_m2": 4.02, "asymmetry": 0.73}, "C4": {"Vzz_1e21_V_per_m2": 2.76, "asymmetry": 0.56}, "C5": {"Vzz_1e21_V_per_m2": 3.1, "asymmetry": 0.07}, "C6": {"Vzz_1e21_V_per_m2": 2.82, "asymmetry": 0.35}, "C7": {"Vzz_1e21_V_per_m2": -1.4, "asymmetry": 0.95}, "C8": {"Vzz_1e21_V_per_m2": 2.8, "asymmetry": 0.35}, "C9": {"Vzz_1e21_V_per_m2": 2.8, "asymmetry": 0.54}, "C10": {"Vzz_1e21_V_per_m2": -1.43, "asymmetry": 1.0}, "O1": {"Vzz_1e21_V_per_m2": 12.3, "asymmetry": 0.16, "isotope": "17O", "quadrupole_coupling_size_MHz": 7.59, "highest_NQR_line_MHz": 2.27}, "O2": {"Vzz_1e21_V_per_m2": -12.9, "asymmetry": 0.36, "isotope": "17O", "quadrupole_coupling_size_MHz": 7.99, "highest_NQR_line_MHz": 2.34}, "O3": {"Vzz_1e21_V_per_m2": -12.9, "asymmetry": 0.37, "isotope": "17O", "quadrupole_coupling_size_MHz": 8.0, "highest_NQR_line_MHz": 2.34}, "O4": {"Vzz_1e21_V_per_m2": 12.1, "asymmetry": 0.07, "isotope": "17O", "quadrupole_coupling_size_MHz": 7.5, "highest_NQR_line_MHz": 2.25}, "S1": {"Vzz_1e21_V_per_m2": -18.0, "asymmetry": 0.47, "isotope": "33S", "quadrupole_coupling_size_MHz": 30.2, "highest_NQR_line_MHz": 15.6}, "S2": {"Vzz_1e21_V_per_m2": -18.3, "asymmetry": 0.48, "isotope": "33S", "quadrupole_coupling_size_MHz": 30.8, "highest_NQR_line_MHz": 16.0}, "Cl1": {"Vzz_1e21_V_per_m2": 17.4, "asymmetry": 0.11, "Vzz_axis": "towards a neighbouring Pt", "isotope": "35Cl", "quadrupole_coupling_size_MHz": 34.4, "highest_NQR_line_MHz": 17.2}, "Cl2": {"Vzz_1e21_V_per_m2": 20.9, "asymmetry": 0.13, "Vzz_axis": "towards a neighbouring Pt", "isotope": "35Cl", "quadrupole_coupling_size_MHz": 41.3, "highest_NQR_line_MHz": 20.7}, "Cl3": {"Vzz_1e21_V_per_m2": 19.5, "asymmetry": 0.23, "Vzz_axis": "towards a neighbouring Pt", "isotope": "35Cl", "quadrupole_coupling_size_MHz": 38.6, "highest_NQR_line_MHz": 19.5}, "Cl4": {"Vzz_1e21_V_per_m2": 17.2, "asymmetry": 0.1, "Vzz_axis": "towards a neighbouring Pt", "isotope": "35Cl", "quadrupole_coupling_size_MHz": 33.9, "highest_NQR_line_MHz": 17.0}}}, "structure": {"cell": {"a": 7.159, "b": 8.296, "c": 8.798, "alpha": 74.87, "beta": 84.52, "gamma": 77.06}, "sites": [["N", "1a", 0.0002, -0.0009, -0.0033], ["N", "1a", 0.4044, 0.204, 0.7203], ["H", "1a", 0.0108, 0.5602, 0.7939], ["H", "1a", 0.1187, 0.1547, 0.1861], ["H", "1a", 0.101, 0.6724, 0.4587], ["H", "1a", 0.135, 0.4235, 0.9641], ["H", "1a", 0.1472, 0.9893, 0.9859], ["H", "1a", 0.1997, 0.5145, 0.2699], ["H", "1a", 0.2152, 0.1418, 0.5897], ["H", "1a", 0.2434, 0.743, 0.7869], ["H", "1a", 0.2934, 0.2777, 0.7689], ["H", "1a", 0.3471, 0.8764, 0.5376], ["H", "1a", 0.4043, 0.6054, 0.9346], ["H", "1a", 0.4197, 0.5685, 0.7418], ["H", "1a", 0.4715, 0.1182, 0.3609], ["H", "1a", 0.5146, 0.2691, 0.6994], ["H", "1a", 0.5908, 0.8191, 0.4758], ["H", "1a", 0.6402, 0.1053, 0.5002], ["H", "1a", 0.6813, 0.2824, 0.2072], ["H", "1a", 0.7832, 0.9876, 0.1721], ["H", "1a", 0.854, 0.4011, 0.2161], ["H", "1a", 0.9642, 0.1008, 0.3501], ["H", "1a", 0.9602, 0.6115, 0.9806], ["H", "1a", 0.9782, 0.8934, 0.9681], ["Pt", "1a", 0.4928, 0.9894, 0.8964], ["Pt", "1a", 0.885, 0.1974, 0.8176], ["C", "1a", 0.0008, 0.5083, 0.9209], ["C", "1a", 0.0343, 0.8121, 0.2555], ["C", "1a", 0.2764, 0.3767, 0.4719], ["C", "1a", 0.3452, 0.1956, 0.5674], ["C", "1a", 0.3866, 0.6649, 0.8096], ["C", "1a", 0.4918, 0.895, 0.5455], ["C", "1a", 0.4985, 0.0831, 0.4866], ["C", "1a", 0.8259, 0.3004, 0.1679], ["C", "1a", 0.9372, 0.988, 0.163], ["C", "1a", 0.9731, 0.1356, 0.2212], ["O", "1a", 0.0261, 0.7904, 0.4077], ["O", "1a", 0.1086, 0.7009, 0.1865], ["O", "1a", 0.2357, 0.4963, 0.5358], ["O", "1a", 0.2548, 0.3906, 0.3233], ["S", "1a", 0.5616, 0.7978, 0.7492], ["S", "1a", 0.8069, 0.3957, 0.9573], ["Cl", "1a", 0.4371, 0.1819, 0.0555], ["Cl", "1a", 0.5917, 0.7641, 0.1121], ["Cl", "1a", 0.7686, 0.4091, 0.5962], ["Cl", "1a", 0.9552, 0.9931, 0.6695]], "relaxed_in": "r²SCAN+rVV10", "starting_structure": "a measured one from the Crystallography Open Database"}, "ground_state": {"method": "r²SCAN+rVV10", "program": "dft", "energy_above_hull_meV_per_atom": 162, "magnetic_order": "none"}, "notes_on_the_results": {"notes": ["In 10²¹ V/m², Vzz comes out as +5.04 (asymmetry 0.39) at Pt1 and +5.8 (asymmetry 0.17) at Pt2. That isn't given as a value, since it's what is left of large parts that cancel, on which our codes have disagreed.", "By Löwdin's projections, Cl1's p orbital along the axis of Vzz holds 1.65 electrons, and the two across it 1.94 each on average; Cl2's p orbital along the axis of Vzz holds 1.62 electrons, and the two across it 1.96 each on average; Cl3's p orbital along the axis of Vzz holds 1.63 electrons, and the two across it 1.95 each on average. These counts move charge from anions to cations, so they compare only between sites with like neighbours, and to about 0.03 electron. In our tests such counts followed large changes of a gradient, but not always those of about 10%.", "Where the asymmetry is near 1, Vzz's sign and axis say little."]}, "run_times": {"this_property": ["r²SCAN+rVV10 single point with electric field gradients (46 atoms, 90 k-points): 25 s on 16 vCPUs (AMD EPYC).", "r²SCAN+rVV10 single point (46 atoms, 90 k-points): 50 s on 16 vCPUs (AMD EPYC).", "Together these used 20 vCPU-minutes."]}}